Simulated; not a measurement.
{"formula": "Sr2GaAlSe5", "space_group": "Cmc2_1", "property": "point defect", "of": {"defect": "Ga on Al's site"}, "method": {"name": "DD-RSH-CAM supercell at one k-point, with the atoms held where r²SCAN+rVV10 left them after a search in PBEsol, and corrected for its size", "program": "VASP 6.6.1, with our DFT code for the band gap and the permittivities, and pydefect 0.10.1 for the correction"}, "notes": ["Charges from +2 to −2 were calculated, in a supercell of 54 atoms whose images lie 11.0 Å apart. There, at one mean-value k-point, away from Γ, VASP relaxed 18 defect structures with PBEsol, and then, with r²SCAN+rVV10, the best at each charge that the defect held. A relaxation stops, often at its first step in the second functional, once it is predicted to gain under 4 meV more in the first or 8 meV in the second, and that gain is counted. One that runs out of steps may have up to 50 meV left. The size correction (after Kumagai and Oba) uses a static permittivity of 12.5 to 16.3 by axis.", "An electron that might trap itself beside it wasn't sought. Only the nearest neighbours are listed, so longer bonds may be left out.", "The remaining notes are on the crystal's structure and ground state.", "The gap in r²SCAN+rVV10 is typically 20 to 30% too narrow, by our tests."], "caution": "Some of these results are doubtful; see the notes after them.", "values": {"host_band_gap_eV": 2.65, "stable_charges": [1, 0, -1, -2], "transition_levels": [{"charges": "+1/0", "above_valence_band_eV": 0.34, "below_conduction_band_eV": 2.32}, {"charges": "0/-1", "above_valence_band_eV": 2.33, "below_conduction_band_eV": 0.32}, {"charges": "-1/-2", "above_valence_band_eV": 2.61, "below_conduction_band_eV": 0.04}]}, "structure": {"cell": {"a": 3.889, "b": 18.713, "c": 12.404}, "sites": [["Sr", "4a", 0, 0.1156, 0], ["Sr", "4a", 0, 0.1231, 0.3794], ["Ga", "4a", 0, 0.4371, 0.2329], ["Al", "4a", 0, 0.2265, 0.6575], ["Se", "4a", 0, 0.0429, 0.6222], ["Se", "4a", 0, 0.2835, 0.0216], ["Se", "4a", 0, 0.3114, 0.2926], ["Se", "4a", 0, 0.3525, 0.687], ["Se", "4a", 0, 0.4956, 0.4007]], "relaxed_in": "r²SCAN+rVV10", "starting_structure": "a calculated one from the Alexandria database"}, "ground_state": {"method": "r²SCAN+rVV10", "program": "our DFT code", "energy_above_hull_meV_per_atom": 67, "magnetic_order": "none"}, "notes_on_the_results": {"notes": ["VASP then ran DD-RSH-CAM on five of the defect's structures and on the perfect cell, with the atoms held. Those are the states that were stable in r²SCAN or might become so, and the hybrid hasn't tested any other charge. The valence-band top is the perfect cell's highest level, moved by r²SCAN's step from its k-point to the true top, and the gap of 2.7 eV is DD-RSH-CAM's by our DFT code. DD-RSH-CAM's share of exact exchange falls from 100% at short range to 16% at long range, which is the inverse of the crystal's electronic permittivity, and is half way between at 0.4 Å.", "As the Fermi level rises through the gap, the defect's charge goes from +1 to 0, then −1, then −2. (+1/0) lies 0.34 eV above the valence-band top and 2.32 eV below the conduction-band bottom. (0/−1) lies 2.33 eV above the valence-band top and 0.32 eV below the conduction-band bottom. (−1/−2) lies 2.61 eV above the valence-band top and 0.04 eV below the conduction-band bottom.", "Counting from the valence-band top, the study from r²SCAN+rVV10's energies, in HSE06's gap of 2.3 eV, has (+1/0) at 0.23 eV; (0/−1) at 1.96 eV. That puts (+1/0) 2.04 eV and (0/−1) 0.30 eV below HSE06's conduction-band bottom. That study's energy at a charge of +1 isn't plain r²SCAN's, whose self-interaction tends to spread a carrier. The trapped hole's energy is taken from its orbital, as calculated in the same structure without that carrier.", "At a charge of 0, it has 5 Se at 2.39 to 2.71 Å, where Al had 5 Se at 2.39 to 2.66 Å. At a charge of −1, with one unpaired electron and 49% of the atoms' spin on one Ga, it has 5 Se at 2.49 to 2.88 Å, where Al had 5 Se at 2.39 to 2.66 Å. At a charge of +1, with one unpaired electron and 81% of the atoms' spin on two Se, it has 4 Se at 2.36 to 2.53 Å, where Al had 5 Se at 2.39 to 2.66 Å (of which 1 Se is now 3.34 Å away), and lies 0.6 Å off the site. At a charge of −2, it has 5 Se at 2.67 to 2.99 Å, where Al had 5 Se at 2.39 to 2.66 Å.", "That near the conduction-band bottom, and at so high a charge, (−1/−2) may not lie in the gap at all, given the error of the correction for the cell's size."], "on_the_method": {"known_error": "This sort of defect wasn't checked systematically, but donors' levels deeper than 0.1 eV were 0.4 eV from measured ones on average, and anion vacancies' 0.2 eV."}}, "run_times": {"this_property": ["Our DFT code, r²SCAN DFPT permittivity and Born charges with their ground state (18 atoms, 40 k-points, further k-points of its own for the field's response): 92 s on 16 vCPUs (AMD EPYC).", "Our DFT code, RPA@r²SCAN dielectric matrix at one q-point with its ground state (18 atoms, 3 k-points, 1,883 empty bands, 150 eV screening cutoff): 3.1 min on 16 vCPUs (Intel Xeon).", "Our DFT code, DD-RSH-CAM single point (18 atoms, 20 k-points): 4.3 min on 16 vCPUs (Intel Xeon).", "Our DFT code, DD-RSH-CAM's screened stand-in single point with band energies (18 atoms, 20 k-points, bands at 1 k-point): 2.2 min on 16 vCPUs (Intel Xeon).", "Our DFT code, r²SCAN single point, 2 runs (18 atoms): 13 s (20 k-points) and 39 s (80 k-points) on 4 vCPUs (AMD EPYC).", "Our DFT code, r²SCAN single point with band energies (18 atoms, 20 k-points, bands at 48 k-points): 17 s on 16 vCPUs (AMD EPYC).", "Our DFT code, r²SCAN single point with band energies, 2 runs (18 atoms): 20 s (20 k-points, bands at 8 k-points) and 31 s (81 k-points, bands at 4 k-points) on 4 vCPUs (AMD EPYC).", "Our DFT code, HSE06 single point with band energies (18 atoms, 20 k-points, bands at 1 k-point): 3.3 min on 16 vCPUs (AMD EPYC).", "Our DFT code, r²SCAN DFPT Γ-point phonons, permittivity and Born charges with their ground state (18 atoms, 40 k-points, further k-points of its own for the field's response): 2.8 min on 16 vCPUs (AMD EPYC).", "pydefect, finite-size charge corrections, 27 runs: 2 to 6 s each on 4 vCPUs, summing to 81 s.", "Its runs, timed or not, include those on the perfect crystal, and the semilocal search for the defect's structures."]}}